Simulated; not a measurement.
{"formula": "SrNi2Sn2O7", "space_group": "I4/mmm", "property": "magnetic ordering temperature, exchange couplings and magnons", "method": {"name": "r²SCAN linear response, with a classical Monte Carlo", "program": "The DFT code and UppASD 6.0.2"}, "notes": ["The spins are turned slightly, with all the electrons free to relax, and the energy is mapped on E = −Σ J e·e over pairs of unit vectors, so a positive J favours parallel spins.", "The magnons are from linear spin-wave theory without anisotropy.", "The response leaves out the U with which the crystal was relaxed.", "The Curie–Weiss temperature is much rougher than an ordering temperature, and can have the wrong sign where couplings compete.", "A coupling's neighbours are the number of such pairs that an atom of its first site has, on average.", "With the same couplings, quantum spins S would have mean-field and Curie–Weiss temperatures (S + 1)/S times as large as these classical ones.", "The values leave out spin–orbit coupling.", "The remaining notes are on the crystal's structure and ground state.", "In our tests on oxides of divalent Mn or Ni, the gap in r²SCAN with a U was mostly too narrow, by up to 1.8 eV.", "r²SCAN+U can choose the wrong magnetic order, or give one to a crystal that really has none."], "caution": "Some of these results are doubtful; see the notes after them.", "structure": {"cell": {"a": 4.121, "c": 16.826}, "sites": [["Sr", "2a", 0, 0, 0], ["Ni", "4d", 0, 0.5, 0.25], ["Sn", "4e", 0, 0, 0.3818], ["O", "2b", 0, 0, 0.5], ["O", "4e", 0, 0, 0.2603], ["O", "8g", 0, 0.5, 0.1208]], "relaxed_in": "r²SCAN+U (U = 2.4 eV on Ni)", "starting_structure": "a calculated one from the Alexandria database"}, "values": {"neel_temperature_K": 143, "mean_field_temperature_K": 323, "curie_weiss_temperature_K": -285, "model_keeps_the_order": true, "magnon_bandwidth_meV": 93, "fastest_magnon_speed_km_per_s": 39, "slowest_magnon_speed_km_per_s": 2.7, "mean_spins_with_what_they_induce_μB": {"Ni": 1.91}, "chief_couplings": [{"pair": "Ni–Ni", "distance_Å": 2.91, "neighbours": 4, "spins": "half opposed", "J_meV": 2.2}, {"pair": "Ni–Ni", "distance_Å": 4.12, "neighbours": 4, "spins": "opposed", "J_meV": -20.7}, {"pair": "Ni–Ni", "distance_Å": 5.83, "neighbours": 4, "spins": "parallel", "J_meV": -0.26}]}, "ground_state": {"method": "r²SCAN+U", "program": "dft", "energy_above_hull_meV_per_atom": 73, "magnetic_order": "antiferromagnetic"}, "notes_on_the_results": {"notes": ["In this calculation it is an insulator.", "All of one atom's couplings add up to: Ni +83.5 meV. In such a sum each counts as positive where it favours this order. The model fades them out between 7 and 14 Å, and each sum is of the faded ones, though the chief couplings are given whole. In the model, parallel spins lie 79 meV per spin above this order, with the structure held.", "In the model this order is stable against every small turn, so no spiral, canting or other order lies lower.", "In one direction its order has next to no stiffness, since its layers or chains are hardly coupled or since couplings cancel, and a lone layer or chain of such spins never quite orders. So the Monte Carlo's figure is only an estimate: the temperature at which the order spreads across the finite sample that was simulated, or across one of its layers. Whether and where the real crystal orders would depend on its anisotropy and on quantum fluctuations, which are left out.", "The response is on a k-mesh of 75 points, with a smearing of 0.05 eV.", "For Cr, Mn, Fe and Ni, r²SCAN's couplings are usually too strong (judging by Alaei et al., arXiv:2504.15764). Classical spins order too low, which partly hides that in the temperature."]}, "run_times": {"this_property": ["r²SCAN single point (24 atoms, 75 k-points, spin-polarised, light settings): 8 s on 16 vCPUs (AMD EPYC).", "r²SCAN single point with exchange couplings (24 atoms, 75 k-points, spin-polarised): 2.7 min on 16 vCPUs (Intel Xeon).", "UppASD, classical Heisenberg Monte Carlo temperature scan with the model's ground state and spin waves (4 spins and 316 couplings per cell, supercells of some thousands of spins): 3.6 min on 2 vCPUs (AMD EPYC).", "Together these used 52 vCPU-minutes."]}}